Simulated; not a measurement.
{"formula": "Co2TaS3", "space_group": "P2_1/m", "property": "magnetic ground state among collinear orders", "method": {"name": "r²SCAN+rVV10", "program": "dft", "known_error": "On metals of V to Ni other than oxides and halides in our tests, it told rightly whether a magnet has a net moment or is an antiferromagnet in 82 of 96, made strong magnets' net moments 14% too large on average, and gave moments to 13 of 22 that have no magnetic order. Its competing phases and elements may have used any of our builds. Put on one zero, their energies agreed within 0.13 meV per atom in nine of ten, but about one magnetic run in fifty ended in another state."}, "notes": ["The moments are spins alone, and a site's is that within a sphere whose radius is about 0.4 of its atom's shortest bond.", "A label such as Co1 counts that element's sites, in the structure's order.", "The values with spin–orbit coupling rest on a further run, with no atom moved and the spins started along c. All the others leave it out.", "Plain r²SCAN's moments in the antiferromagnetic metals that we tested were about right where the measured ones are large, but 1 to 2 μB too high where those are about 2 μB or less. Plain r²SCAN also gives moments, small or large, to many metals that have no magnetic order.", "r²SCAN puts the magnetic metals Cr, Fe and Co too low in energy beside many of their compounds, so this crystal's energy above the hull may be too high."], "caution": "Some of these results are doubtful; see the notes after them.", "values": {"magnetic_order": "antiferromagnetic", "kind_of_order_is_decided_in_this_method": true, "net_moment_μB_per_formula_unit": 0.0, "site_moments_μB": {"Co1": [1.21, -1.21], "Co2": [1.73, -1.73], "Ta": [0.09, -0.09], "S1": [0.04, -0.04], "S2": [0.07, -0.07]}, "with_spin_orbit": {"sizes_of_spin_moments_μB": {"Co": {"from": 1.21, "to": 1.72}}}, "without_it_on_the_same_k_points": {"sizes_of_spin_moments_μB": {"Co": {"from": 1.21, "to": 1.73}}}, "list_of_orders": [{"order": "the ground state's order (spins opposed in none of the Co1–Co1 pairs at 2.42 Å, all of the Co2–Co2 pairs at 2.67 Å and all of the Co1–Co2 pairs at 3.92 Å)", "energy_meV_per_magnetic_atom": -30}, {"order": "spins opposed in none of the Co1–Co1 pairs at 2.42 Å, all of the Co2–Co2 pairs at 2.67 Å and none of the Co1–Co2 pairs at 3.92 Å", "energy_meV_per_magnetic_atom": -21}, {"order": "parallel spins", "energy_meV_per_magnetic_atom": 0}, {"order": "spins opposed in all of the Co1–Co1 pairs at 2.42 Å, all of the Co2–Co2 pairs at 2.67 Å and all of the Co1–Co2 pairs at 3.92 Å", "energy_meV_per_magnetic_atom": 77}]}, "structure": {"cell": {"a": 6.594, "b": 3.498, "c": 9.228, "beta": 99.5}, "sites": [["Co", "2e", 0.0579, 0.25, 0.4258], ["Co", "2e", 0.6249, 0.25, 0.0797], ["Ta", "2e", 0.2076, 0.25, 0.7026], ["S", "2e", 0.5509, 0.25, 0.8289], ["S", "2e", 0.7327, 0.25, 0.4895], ["S", "2e", 0.9668, 0.25, 0.1727]], "relaxed_in": "r²SCAN+rVV10", "starting_structure": "a guess, made by putting other elements into a known structure and scaling its cell"}, "ground_state": {"method": "r²SCAN+rVV10", "program": "dft", "energy_above_hull_meV_per_atom": 173}, "notes_on_the_results": {"notes": ["By their coarse meshes of k-points, the list's energies can be several meV off.", "Spins are parallel out to 2.42 Å, and opposed in all of the Co2–Co2 pairs at 2.67 Å and in none of the Co1–Co1 pairs at 3.50 Å.", "This is the lowest state found from 39 collinear starts. The list's distances and energies, per Co, are from rougher runs with fewer k-points, on one structure close to the final one. With the two compared states relaxed and with the full k-points, this state lies 26 meV per Co below parallel spins. The list leaves out further states, from +5.5 up.", "The ground state's bands, in r²SCAN+rVV10, touch or overlap only slightly, and that functional can close a real gap."]}}